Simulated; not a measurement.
{"formula": "Cs3Na2InI6", "space_group": "C2/m", "property": "electric field gradients and quadrupole couplings", "method": {"name": "r²SCAN+rVV10", "program": "dft", "known_error": "In our tests on 74 crystals, 83 quadrupole couplings of various elements lay typically 10% from the measured ones, and within 25% four times in five, though small ones can be far off."}, "notes": ["The gradients are for atoms at rest. Vzz is the tensor's principal value of largest size. A coupling is the size of eQVzz/h, for the isotope's tabulated quadrupole moment Q (Stone, IAEA, INDC(NDS)-0833, 2021). A site's number counts its element's sites in the structure's order.", "Spin–orbit coupling is left out, which can move the gradients at and beside In and I. In our tests it moved some heavy elements' by next to nothing, and Bi's in Bi₂Se₃ by over half.", "The remaining notes are on the crystal's structure and ground state.", "The gap of a halide in r²SCAN+rVV10 is typically 25 to 35% too narrow, by our tests."], "caution": "Some of these results are doubtful; see the notes after them.", "values": {"sites": {"Cs1": {"Vzz_1e21_V_per_m2": -5.89, "asymmetry": 0.36, "isotope": "133Cs", "quadrupole_coupling_size_MHz": 0.489, "highest_NQR_line_MHz": 0.103}, "Cs2": {"Vzz_1e21_V_per_m2": -4.52, "asymmetry": 0.36, "isotope": "133Cs", "quadrupole_coupling_size_MHz": 0.375, "highest_NQR_line_MHz": 0.079}, "Na": {"Vzz_1e21_V_per_m2": 0.2, "asymmetry": 0.62, "isotope": "23Na", "quadrupole_coupling_size_MHz": 0.515, "highest_NQR_line_MHz": 0.274}, "In": {"Vzz_1e21_V_per_m2": 1.71, "asymmetry": 0.29, "isotope": "115In", "quadrupole_coupling_size_MHz": 32.0, "highest_NQR_line_MHz": 5.3}, "I1": {"Vzz_1e21_V_per_m2": 2.8, "asymmetry": 0.79, "Vzz_axis": "at 71° to its shortest bond (to Na)", "isotope": "127I", "quadrupole_coupling_size_MHz": 46.6, "highest_NQR_line_MHz": 12.8}, "I2": {"Vzz_1e21_V_per_m2": 0.84, "asymmetry": 0.58, "Vzz_axis": "along b", "isotope": "127I", "quadrupole_coupling_size_MHz": 13.9, "highest_NQR_line_MHz": 3.95}, "I3": {"Vzz_1e21_V_per_m2": 2.63, "asymmetry": 0.89, "Vzz_axis": "at 58° to its shortest bond (to Na)", "isotope": "127I", "quadrupole_coupling_size_MHz": 43.7, "highest_NQR_line_MHz": 11.8}}}, "structure": {"cell": {"a": 22.005, "b": 4.954, "c": 10.232, "beta": 104.69}, "sites": [["Cs", "2a", 0, 0, 0], ["Cs", "4i", 0.3389, 0, 0.6639], ["Na", "4i", 0.3283, 0, 0.1583], ["In", "2c", 0, 0, 0.5], ["I", "4i", 0.1642, 0, 0.6201], ["I", "4i", 0.1766, 0, 0.0615], ["I", "4i", 0.4823, 0, 0.2589]], "relaxed_in": "r²SCAN+rVV10", "starting_structure": "a calculated one from the Alexandria database"}, "ground_state": {"method": "r²SCAN+rVV10", "program": "dft", "energy_above_hull_meV_per_atom": 62, "magnetic_order": "none"}, "notes_on_the_results": {"notes": ["By Löwdin's projections, I1's p orbital along the axis of Vzz holds 1.78 electrons, and the two across it 1.84 each on average; I2's p orbital along the axis of Vzz holds 1.85 electrons, and the two across it 1.85 each on average; I3's p orbital along the axis of Vzz holds 1.77 electrons, and the two across it 1.79 each on average. These counts move charge from anions to cations, so they compare only between sites with like neighbours, and to about 0.03 electron. In our tests an imbalance of under 0.2 electron followed the gradient poorly.", "Where the asymmetry is near 1, Vzz's sign and axis say little."]}, "run_times": {"this_property": ["r²SCAN+rVV10 single point with electric field gradients (12 atoms, 80 k-points): 18 s on 16 vCPUs (Intel Xeon).", "r²SCAN+rVV10 single point (12 atoms, 80 k-points): 19 s on 16 vCPUs (Intel Xeon).", "Together these used 9.9 vCPU-minutes."]}}